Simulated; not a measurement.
{"material": "amorphous SiO₂/largely crystalline HfO₂ with an oxide layer of 75% Ca and 25% P", "family": "dipole layers between amorphous silica and largely crystalline hafnia", "design": {"dopant": "P", "codopant": "Ca", "share": 75}, "added_cations_1e14_per_cm2": {"Ca": 5.44, "P": 1.81}, "method": "Learned potentials made this structure. NEP89 quenched the two films, and PET-MAD relaxed them, and then, with every mass set to 25 u, melted the middle of the stack at 5000 K, held it at 3200 K for 4.5 ps, cooled it to 1400 K in 9 ps and then to 100 K, and relaxed it. r²SCAN at 500 eV (PAW, Γ point, dipole correction) then relaxed it for up to 12 steps, towards 0.12 eV/Å. Atoms tagged 0 stayed where the potentials put them, and those tagged 2 moved as one body. The undoped stacks' and crystalline oxides' values were calculated beforehand in the DFT code, with the same PAW files. A threshold shift is the vacuum step of a blank, which is the same stack with a layer of HfO₂, less this stack's. In trials with P alone, no chain of bonds joined the silica to the hafnia in 3 of 16 cells. The shift of such a cell is that of two separate faces with the oxide between them, and not of a bonded gate stack.", "check_against_measurements": "This method missed its check: for six elements, differences between mean shifts were 0.32 V off, where 0.25 was allowed and predicting no change gives 0.44. That supports a large change's direction, and not its size. The other quantities are unchecked. No measured shift was compared for Ca. No measured shift was compared for P.", "limits": "There is no silicon channel, gate metal or fixed charge, and the layer was put at the interface by hand. The potentials have no explicit long-range electrostatics. PET-MAD's energies favour large dipoles more than r²SCAN's do, so it probably exaggerates differences between layers. The slab's free faces can set its gap. The melt's height is fixed by an assumed volume for each oxide, which the added thickness mostly repeats.", "note": "This is one small glass. Its step scatters from glass to glass by 0.6 to 1.2 V, depending on the layer, so only the mean of many is a prediction. A state's shares are as the DFT code divides it among the atoms, and another division would give other shares.", "zero_of_the_shifts": "The blank only adds HfO₂ to HfO₂, which should shift nothing, yet its vacuum step lies 0.26 ± 0.05 V from that of the stack with no layer, for an unknown cause. So the zero of these shifts is unsure by about that much, and those from the blank were mostly more negative than the measured ones.", "threshold_shift_of_all_cells_V": {"mean": -0.69, "standard_error": 0.088, "cells": 128, "mean_from_the_stack_with_no_layer": -0.425}, "r2SCAN": {"vacuum_step_hafnia_less_silica_eV": -1.786, "slab_gap_eV": 3.821, "highest_filled_state_shares": {"O": 0.94, "Si": 0.04, "Hf": 0.0, "Ca": 0.01, "P": 0.0}, "lowest_empty_state_shares": {"O": 0.4, "Si": 0.0, "Hf": 0.6, "Ca": 0.0, "P": 0.0}, "threshold_shift_V": 0.215, "largest_force_left_eV_per_angstrom": 0.072, "dopants": {"Ca": {"effective_coordination_number": 4.92, "oxygen_bond_angstrom": 2.354, "share_of_its_oxygens_on_Si": 0.36, "share_of_its_oxygens_on_Hf": 0.52}, "P": {"effective_coordination_number": 3.89, "oxygen_bond_angstrom": 1.538, "share_of_its_oxygens_on_Si": 0.0, "share_of_its_oxygens_on_Hf": 0.43}}, "Si_O_Si_bridges": 45, "oxygens_on_one_Si": 6, "O_O_bonds": 0}, "structure_from_the_learned_potentials": {"cell_angstrom": [10.5, 10.5, 29.0], "elements": "O Si Si O O Si Si O O Si O O O O O O Si Si O O O O O Si O O O O O Si O O Si Si Si O O O O O Si O Si O O Si O Si O O O O O O Si Si Si O Si O Si O O O O O Si Si Si O O O O O O O Hf O O Hf Hf O Hf O Hf O O Hf O O O Hf O O Hf O Hf O O Hf O O O O Hf O O O Hf Hf O O O Hf O Hf O Hf O O O Hf O Hf O Hf O O O Hf O O Hf O O Hf O Hf O O O Hf O O O Ca O O P O O P O O Ca O O Ca Ca O Ca Ca O", "tags": "0111011010010010000011001111000001011000110100110100011000110100110110001221211212112121121222211112112222122112222121112112211212111221221121221111111111111111111", "positions_angstrom": [[3.617, 1.126, 7.395], [0.068, 2.761, 10.893], [8.249, 1.281, 11.906], [8.136, 0.8, 10.349], [2.63, 7.328, 5.568], [6.175, 4.542, 13.801], [2.649, 1.338, 11.341], [6.095, 4.151, 5.806], [5.039, 5.161, 14.768], [1.507, 3.139, 6.191], [9.418, 0.23, 6.022], [1.938, 8.344, 9.964], [2.141, 4.634, 5.952], [0.182, 6.115, 6.014], [5.938, 2.855, 10.207], [10.441, 2.784, 5.859], [6.279, 2.517, 5.996], [1.749, 6.162, 6.344], [7.219, 9.412, 6.874], [8.988, 1.961, 7.945], [10.494, 6.888, 13.738], [9.268, 2.607, 11.876], [2.459, 2.173, 5.294], [8.832, 9.543, 6.975], [5.273, 3.867, 12.615], [4.272, 8.566, 11.008], [7.115, 5.664, 13.081], [0.296, 6.53, 11.028], [9.32, 8.074, 6.579], [2.61, 7.685, 8.664], [4.846, 8.746, 6.335], [6.202, 2.205, 7.595], [6.778, 5.261, 6.796], [7.352, 6.586, 11.719], [9.443, 6.507, 6.95], [0.06, 1.468, 9.895], [6.714, 1.7, 12.369], [1.699, 2.822, 7.786], [9.465, 6.393, 8.582], [7.808, 2.2, 5.544], [2.681, 8.765, 11.336], [5.944, 6.565, 10.866], [3.26, 8.761, 6.112], [8.358, 5.638, 10.828], [5.09, 1.649, 5.279], [9.194, 1.832, 6.32], [2.872, 1.458, 9.767], [1.015, 6.517, 12.502], [9.324, 9.931, 8.474], [10.422, 4.166, 10.079], [3.969, 6.852, 8.978], [2.619, 8.9, 7.59], [6.53, 4.688, 8.296], [2.348, 10.303, 11.706], [5.491, 2.546, 11.727], [3.077, 2.262, 8.422], [6.088, 8.315, 7.241], [6.265, 6.781, 6.751], [9.777, 5.699, 10.069], [1.488, 2.465, 11.721], [3.602, 1.123, 5.764], [4.062, 1.804, 11.992], [8.343, 5.433, 6.451], [1.749, 6.509, 7.952], [8.688, 0.354, 13.114], [7.898, 7.972, 12.182], [5.746, 3.326, 8.673], [9.234, 0.894, 9.156], [5.08, 7.572, 9.977], [5.972, 8.356, 8.874], [3.092, 10.142, 5.262], [4.138, 3.494, 8.522], [5.895, 3.744, 17.736], [0.254, 8.01, 21.715], [0.303, 9.762, 23.67], [9.522, 9.991, 19.132], [1.669, 9.76, 22.195], [1.434, 1.002, 18.137], [1.479, 2.713, 20.04], [6.918, 2.753, 22.213], [0.075, 8.155, 19.524], [5.507, 1.008, 21.725], [5.54, 1.141, 19.6], [5.379, 6.114, 17.942], [9.51, 4.504, 23.305], [8.562, 4.775, 18.233], [8.362, 9.758, 23.735], [7.579, 6.415, 17.61], [9.276, 2.407, 19.393], [8.029, 4.503, 21.927], [3.353, 3.115, 16.38], [6.918, 6.254, 22.213], [3.105, 9.758, 23.729], [8.364, 6.257, 23.735], [1.669, 2.759, 22.192], [2.117, 7.808, 12.529], [2.517, 9.831, 18.102], [6.934, 1.013, 18.045], [3.248, 4.607, 18.525], [6.921, 9.755, 22.209], [6.38, 9.748, 20.055], [6.599, 8.272, 17.896], [5.548, 2.753, 23.686], [5.502, 4.503, 21.727], [1.668, 6.26, 22.195], [2.784, 8.01, 21.911], [6.732, 6.184, 20.079], [8.032, 8.005, 21.922], [9.508, 8.006, 23.305], [5.15, 4.608, 19.625], [4.22, 2.732, 19.802], [5.504, 7.999, 21.726], [8.362, 2.753, 23.738], [9.51, 1.007, 23.304], [5.549, 6.252, 23.686], [7.918, 9.725, 17.873], [0.252, 4.509, 21.713], [7.748, 2.975, 18.206], [6.717, 2.839, 20.053], [8.179, 6.523, 15.829], [0.305, 2.759, 23.671], [2.791, 2.574, 18.303], [0.744, 3.314, 17.395], [4.251, 4.507, 23.307], [5.547, 9.756, 23.676], [2.794, 6.626, 18.562], [9.014, 7.554, 18.517], [2.786, 1.008, 21.909], [4.091, 6.335, 20.143], [4.251, 8.006, 23.307], [1.2, 6.394, 19.866], [2.928, 6.277, 16.542], [0.171, 1.1, 19.678], [2.782, 4.512, 21.911], [0.304, 6.257, 23.671], [5.539, 7.796, 19.608], [0.257, 1.013, 21.713], [4.252, 1.006, 23.306], [1.481, 9.73, 20.029], [8.229, 9.918, 16.007], [8.035, 1.006, 21.918], [4.383, 4.819, 16.581], [3.106, 2.759, 23.722], [3.105, 6.26, 23.726], [2.377, 10.007, 16.061], [8.92, 8.729, 13.999], [1.79, 5.201, 12.907], [0.396, 1.184, 15.888], [0.011, 2.709, 16.204], [2.19, 1.161, 14.149], [3.831, 8.423, 18.685], [1.426, 0.258, 15.046], [1.319, 8.115, 17.893], [0.597, 9.626, 14.485], [2.472, 3.418, 13.915], [0.222, 3.519, 14.944], [7.194, 3.572, 14.566], [1.692, 7.675, 15.182], [9.059, 5.112, 14.381], [9.001, 2.515, 16.518], [7.705, 1.354, 14.879], [10.455, 4.406, 19.453], [3.989, 0.723, 18.359]]}, "structure_after_r2SCAN": {"cell_angstrom": [10.5, 10.5, 29.0], "elements": "O Si Si O O Si Si O O Si O O O O O O Si Si O O O O O Si O O O O O Si O O Si Si Si O O O O O Si O Si O O Si O Si O O O O O O Si Si Si O Si O Si O O O O O Si Si Si O O O O O O O Hf O O Hf Hf O Hf O Hf O O Hf O O O Hf O O Hf O Hf O O Hf O O O O Hf O O O Hf Hf O O O Hf O Hf O Hf O O O Hf O Hf O Hf O O O Hf O O Hf O O Hf O Hf O O O Hf O O O Ca O O P O O P O O Ca O O Ca Ca O Ca Ca O", "tags": "0111011010010010000011001111000001011000110100110100011000110100110110001221211212112121121222211112112222122112222121112112211212111221221121221111111111111111111", "positions_angstrom": [[3.617, 1.126, 7.395], [0.064, 2.799, 10.858], [8.243, 1.338, 11.886], [8.118, 0.83, 10.342], [2.63, 7.328, 5.568], [6.149, 4.684, 13.744], [2.647, 1.408, 11.342], [6.095, 4.151, 5.806], [4.988, 5.421, 14.59], [1.507, 3.139, 6.191], [9.418, 0.23, 6.022], [1.94, 8.372, 9.951], [2.141, 4.634, 5.952], [0.182, 6.115, 6.014], [5.966, 2.886, 10.206], [10.441, 2.784, 5.859], [6.279, 2.517, 5.996], [1.749, 6.162, 6.344], [7.219, 9.412, 6.874], [8.988, 1.961, 7.945], [10.545, 6.987, 13.719], [9.266, 2.653, 11.845], [2.459, 2.173, 5.294], [8.832, 9.543, 6.975], [5.264, 3.947, 12.584], [4.272, 8.613, 10.982], [7.155, 5.737, 13.036], [0.267, 6.609, 11.011], [9.32, 8.074, 6.579], [2.61, 7.685, 8.664], [4.846, 8.746, 6.335], [6.202, 2.205, 7.595], [6.778, 5.261, 6.796], [7.374, 6.662, 11.678], [9.443, 6.507, 6.95], [0.051, 1.482, 9.892], [6.726, 1.792, 12.385], [1.699, 2.822, 7.786], [9.465, 6.393, 8.582], [7.808, 2.2, 5.544], [2.688, 8.841, 11.302], [5.942, 6.611, 10.874], [3.26, 8.761, 6.112], [8.354, 5.685, 10.805], [5.09, 1.649, 5.279], [9.194, 1.832, 6.32], [2.885, 1.46, 9.766], [1.031, 6.612, 12.458], [9.324, 9.931, 8.474], [10.422, 4.209, 10.066], [3.969, 6.852, 8.978], [2.619, 8.9, 7.59], [6.53, 4.688, 8.296], [2.365, 10.367, 11.704], [5.501, 2.611, 11.718], [3.077, 2.262, 8.422], [6.088, 8.315, 7.241], [6.265, 6.781, 6.751], [9.779, 5.736, 10.064], [1.496, 2.55, 11.657], [3.602, 1.123, 5.764], [4.069, 1.885, 11.975], [8.343, 5.433, 6.451], [1.749, 6.509, 7.952], [8.671, 0.424, 13.101], [7.926, 8.043, 12.15], [5.746, 3.326, 8.673], [9.228, 0.896, 9.154], [5.071, 7.592, 9.972], [5.972, 8.356, 8.874], [3.092, 10.142, 5.262], [4.138, 3.494, 8.522], [5.961, 4.164, 17.598], [0.319, 8.435, 21.55], [0.368, 10.186, 23.505], [9.574, 10.391, 19.101], [1.734, 10.184, 22.03], [1.501, 1.383, 17.985], [1.541, 3.126, 19.882], [6.982, 3.177, 22.049], [0.135, 8.569, 19.371], [5.571, 1.432, 21.56], [5.626, 1.56, 19.428], [5.403, 6.516, 17.782], [9.574, 4.928, 23.141], [8.628, 5.193, 18.054], [8.426, 10.182, 23.57], [7.604, 6.824, 17.468], [9.348, 2.816, 19.199], [8.094, 4.927, 21.762], [3.444, 3.449, 16.254], [6.982, 6.678, 22.048], [3.169, 10.182, 23.565], [8.428, 6.682, 23.57], [1.733, 3.183, 22.028], [2.109, 7.922, 12.511], [2.585, 10.217, 17.953], [7.012, 1.422, 17.877], [3.307, 4.988, 18.38], [6.986, 10.179, 22.044], [6.471, 10.163, 19.883], [6.619, 8.664, 17.75], [5.612, 3.178, 23.521], [5.567, 4.927, 21.562], [1.732, 6.684, 22.03], [2.848, 8.435, 21.746], [6.794, 6.605, 19.903], [8.097, 8.429, 21.757], [9.572, 8.43, 23.14], [5.212, 5.008, 19.476], [4.299, 3.128, 19.655], [5.568, 8.423, 21.562], [8.427, 3.177, 23.574], [9.575, 1.431, 23.139], [5.613, 6.676, 23.521], [7.979, 10.082, 17.837], [0.317, 4.933, 21.549], [7.823, 3.385, 18.017], [6.802, 3.26, 19.881], [8.169, 6.894, 15.669], [0.37, 3.184, 23.506], [2.865, 2.95, 18.17], [0.834, 3.665, 17.221], [4.316, 4.932, 23.143], [5.612, 10.18, 23.512], [2.849, 7.012, 18.415], [9.038, 8.012, 18.359], [2.851, 1.432, 21.744], [4.146, 6.732, 19.995], [4.316, 8.431, 23.143], [1.256, 6.8, 19.728], [2.97, 6.637, 16.404], [0.236, 1.516, 19.519], [2.847, 4.936, 21.746], [0.368, 6.682, 23.507], [5.574, 8.206, 19.458], [0.322, 1.437, 21.548], [4.317, 1.43, 23.141], [1.558, 10.133, 19.87], [8.351, 10.202, 15.991], [8.099, 1.43, 21.754], [4.423, 5.184, 16.449], [3.17, 3.183, 23.557], [3.17, 6.685, 23.562], [2.431, 10.334, 15.918], [8.919, 8.837, 13.981], [1.875, 5.321, 12.753], [0.452, 1.495, 15.753], [0.111, 3.036, 16.035], [2.208, 1.407, 13.983], [3.882, 8.805, 18.525], [1.445, 0.534, 14.911], [1.363, 8.506, 17.751], [0.608, 9.892, 14.396], [2.649, 3.638, 13.787], [0.346, 3.808, 14.763], [7.117, 3.75, 14.61], [1.747, 7.964, 15.029], [9.045, 5.303, 14.382], [9.093, 2.912, 16.339], [7.753, 1.544, 14.842], [10.526, 4.814, 19.281], [4.057, 1.103, 18.228]]}, "run_times": ["melt and quench of 2 cells with the learned potential PET-MAD, 64 runs (163 atoms): 2,156 to 5,299 s each on 4 vCPUs (AMD EPYC, Intel Xeon).", "r²SCAN relaxation, 128 runs (163 atoms): 114 to 1,486 s each on 16 vCPUs (AMD EPYC, Intel Xeon).", "HSE06 single point, 4 runs (163 atoms): 415 to 686 s each on 16 vCPUs (AMD EPYC, Intel Xeon)."]}